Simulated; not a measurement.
{"formula": "NiMn2O4", "space_group": "Fdd2", "property": "magnetic ground state among collinear orders", "method": {"name": "r²SCAN+U (U = 2.4 eV on Ni and 1.7 eV on Mn)", "program": "dft", "known_error": "On oxides and halides with a U in our tests, it told rightly whether a magnet has a net moment or is an antiferromagnet in 158 of 184, missed measured ordered moments by 0.3 μB on average, and gave an order to 10 of 11 that really have none. Its competing phases and elements may have used any of our builds. Put on one zero, their energies agreed within 0.13 meV per atom in nine of ten, but about one magnetic run in fifty ended in another state."}, "notes": ["The moments are spins alone, and a site's is that within a sphere whose radius is about 0.4 of its atom's shortest bond.", "A label such as O1 counts that element's sites, in the structure's order.", "In our tests on oxides, the gap in r²SCAN with a U missed measured ones by 0.5 eV on average, and was about as often too wide as too narrow."], "caution": "Some of these results are doubtful; see the notes after them.", "structure": {"cell": {"a": 8.3, "b": 9.401, "c": 7.722}, "sites": [["Ni", "8a", 0, 0, 0], ["Mn", "16b", 0.1168, 0.127, 0.6083], ["O", "16b", 0.0999, 0.115, 0.3593], ["O", "16b", 0.1152, 0.3798, 0.1059]], "relaxed_in": "r²SCAN+U (U = 2.4 eV on Ni and 1.7 eV on Mn)", "starting_structure": "a calculated one from the Materials Project"}, "values": {"magnetic_order": "antiferromagnetic", "kind_of_order_is_decided_in_this_method": true, "net_moment_μB_per_formula_unit": 0.0, "site_moments_μB": {"Ni": [1.67, -1.67], "Mn": [3.32, -3.32], "O1": [0.06, -0.06]}, "list_of_orders": [{"order": "the ground state's order (spins opposed in all of the Mn–Mn pairs at 2.85 Å, all at 3.06 Å, none at 3.08 Å, all of the Mn–Ni pairs at 3.27 Å and all of the Ni–Ni pairs at 3.69 Å)", "energy_meV_per_magnetic_atom": -54}, {"order": "spins opposed in all of the Mn–Mn pairs at 2.85 Å, all at 3.06 Å, none at 3.08 Å, half of the Mn–Ni pairs at 3.27 Å and none of the Ni–Ni pairs at 3.69 Å", "energy_meV_per_magnetic_atom": -52}, {"order": "spins opposed in half of the Mn–Mn pairs at 2.85 Å, half at 3.06 Å, half at 3.08 Å, 3/4 of the Mn–Ni pairs at 3.27 Å and none of the Ni–Ni pairs at 3.69 Å", "energy_meV_per_magnetic_atom": -51}, {"order": "Mn opposed to Ni (spins opposed in none of the Mn–Mn pairs at 2.85 Å, none at 3.06 Å, none at 3.08 Å, all of the Mn–Ni pairs at 3.27 Å and none of the Ni–Ni pairs at 3.69 Å)", "energy_meV_per_magnetic_atom": -48}, {"order": "parallel spins", "energy_meV_per_magnetic_atom": 0}]}, "measured": ["Measured on NiMn2O4 (spinel, Fd-3m): saturation moment per atom 0.25 μB.", "Measured on NiMn2O4 (phase not stated): saturation moment per atom 0.05 μB (4.2 K, cation distribution parameter y = 0.74)."], "ground_state": {"method": "r²SCAN+U", "program": "dft", "energy_above_hull_meV_per_atom": 68}, "notes_on_the_results": {"notes": ["By their coarse meshes of k-points, the list's energies can be several meV off.", "The crystal lies 68 meV per atom above another structure of this formula, one built by analogy with a form of NiAl₂O₄, in space group P4_122.", "Spins are opposed in all of the Mn–Mn pairs at 2.83 Å and in all at 3.04 Å.", "This is the lowest state found from 19 collinear starts. The list's distances and energies, per Ni or Mn atom, are from rougher runs with fewer k-points, on the structure relaxed from parallel spins. With the two compared states relaxed and with the full k-points, this state lies 58 meV per Ni or Mn atom below parallel spins. The list leaves out further states, from −51 up.", "The electrons with a U may settle in several states, and this is the lowest that a search found in this cell."]}}